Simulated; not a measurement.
{"formula": "Cu2SiS3", "space_group": "Cc", "property": "surface energy and band edges", "of": {"face": "(1 1 -1)", "terminations": ["half a plane of S, with CuSi at 1.19 Å beneath it as cut", "half a plane of S, with 2 Cu at 0.40 Å beneath it as cut"]}, "method": {"name": "r²SCAN on a slab", "program": "dft"}, "notes": ["The cut leaves half of one plane on each side, and a face that ends in a whole plane can have very different values.", "The cut breaks 11.1 Cu–S (2.28 to 2.32 Å) and 2.2 Si–S (2.25 Å) bonds per nm², for the two new faces together.", "The slab's two sides differ, so its energy and stress are their means, and any pair of numbers is in the order of the terminations.", "The slab is bare and stoichiometric. A learned potential (PET-OMat) chose its cut.", "The remaining notes are on the crystal's structure and ground state.", "r²SCAN puts Cu's and Ag's filled d levels too high, so such a compound's gap is typically 0.6 to 1.1 eV too narrow, and can close."], "caution": "Some of these results are doubtful; see the notes after them.", "values": {"mean_surface_energy_J_per_m2": null, "ionisation_energy_eV": null, "electron_affinity_eV": null}, "structure": {"cell": {"a": 6.308, "b": 11.102, "c": 6.288, "beta": 108.31}, "sites": [["Cu", "4a", 0, 0.0875, 0], ["Cu", "4a", 0.0003, 0.2551, 0.4978], ["Si", "4a", 0.0216, 0.4152, 0.0203], ["S", "4a", 0.3716, 0.4158, 0.117], ["S", "4a", 0.3824, 0.2387, 0.6178], ["S", "4a", 0.3868, 0.0757, 0.1448]], "relaxed_in": "r²SCAN", "starting_structure": "a calculated one from the Materials Project", "slab": {"atoms": 60, "thickness_A": 23.2, "surface_cell": {"a": 6.38, "b": 7.38, "gamma": 106.9}}}, "ground_state": {"method": "r²SCAN", "program": "dft", "energy_above_hull_meV_per_atom": 6, "magnetic_order": "none"}, "notes_on_the_results": {"notes": ["As cut, the slab has an electric field inside, from a polar cut or from charge that passes between its sides, and it wasn't relaxed. Another termination of this face needn't have one. Such a field tilts a slab's levels, and makes its energy depend on its thickness. So its figures are unreliable, and none is given as a value."], "on_the_method": {"known_error": "None applies, since it gives no value."}}, "run_times": {"this_property": ["The learned potential PET-OMat, first guess at the structure, which DFT may not use (12 atoms): 7 s on 4 vCPUs (AMD EPYC).", "The learned potential PET-OMat, screening and relaxations of candidate slabs, 5 runs (at most 128 atoms): from 77 s (1 face) to 4.3 min (15 faces) on 16 vCPUs, summing to 10 min.", "r²SCAN relaxation in a fixed cell, 2 runs (9 k-points, cell with vacuum): 49 s (24 atoms, 8 steps) and 89 s (36 atoms, 4 steps) on 16 vCPUs.", "r²SCAN single point, 8 runs: from 15 s (24 atoms, 4 k-points, cell with vacuum) to 72 s (24 atoms, 45 k-points) on 4 vCPUs, summing to 3.7 min.", "r²SCAN single point, 19 runs: from 17 s (24 atoms, 40 k-points) to 12 min (72 atoms, 45 k-points, cell with vacuum) on 16 vCPUs, summing to 60 min.", "r²SCAN single point with band energies (36 atoms, 16 k-points, bands at 20 k-points, cell with vacuum): 2.0 min on 16 vCPUs (AMD EPYC).", "r²SCAN single point with band energies, 2 runs (12 atoms, bands at 1 k-point): 14 s (36 k-points) and 16 s (45 k-points) on 4 vCPUs (Intel Xeon).", "HSE06 single point with band energies (12 atoms, 45 k-points, bands at 4 k-points): 66 s on 16 vCPUs (AMD EPYC).", "HSE06 single point (24 atoms, 4 k-points, cell with vacuum): 98 s on 16 vCPUs (AMD EPYC).", "Together these used 21 vCPU-hours.", "These runs were for 9 cuts of its faces together."]}}